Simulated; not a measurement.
{"material": "amorphous Sn₅₂Ga₂₇In₁₁Zn₁₀ oxide", "nominal_atomic_percent": {"Ga": 9.96, "In": 4.06, "O": 63.1, "Sn": 19.19, "Zn": 3.69}, "how_its_cells_were_made": "The learned potential PET-MAD-S 1.6 cooled 6 melts of about 99 atoms (starting temperature 3100 to 3800 K) at 69 to 84 K/ps, with its pressure corrected to DFT's, to 45% of their starting temperature, and then to 300 K in a few ps. VASP, in r²SCAN+rVV10 without spin, then relaxed each glass's atoms and volume at 0 K. Springs kept the hot anions from pairing. So fast a quench leaves more disorder than a real glass has, and the composition may really crystallise or unmix.", "cell": "Number 3 of 6. One cell's values scatter about the glass's.", "atoms_in_the_cell": {"Ga": 10, "In": 4, "O": 63, "Sn": 19, "Zn": 4}, "structure": {"method": "A learned potential's quench, last relaxed in r²SCAN+rVV10 by our DFT code.", "cubic_cell_side_angstrom": 10.723, "positions_angstrom": {"Ga": [[5.62, 7.19, 5.43], [4.52, 8.61, 8.03], [9.33, 5.33, 2.39], [2.36, 9.98, 9.4], [7.45, 10.5, 7.74], [6.9, 3.36, 2.76], [9.35, 4.32, 10.09], [6.56, 2.37, 5.84], [9.77, 2.18, 1.79], [2.67, 0.33, 5.44]], "In": [[8.74, 0.15, 4.44], [3.2, 5.57, 9.98], [6.5, 5.51, 0.37], [5.3, 0.63, 3.18]], "O": [[2.59, 2.42, 8.55], [1.27, 3.71, 4.89], [5.01, 7.14, 3.52], [10.04, 5.29, 6.1], [9.66, 5.69, 0.53], [7.93, 1.3, 8.85], [0.05, 0.98, 9.19], [4.19, 6.72, 8.33], [7.63, 6.21, 2.13], [9.64, 6.73, 8.83], [7.09, 6.29, 6.66], [0.78, 7.48, 1.67], [1.26, 6.05, 9.57], [9.79, 6.92, 3.57], [2.15, 4.97, 7.26], [2.31, 0.56, 10.72], [2.62, 3.73, 0.31], [9.1, 8.0, 6.53], [5.51, 9.56, 2.12], [5.23, 1.69, 10.01], [1.13, 7.5, 6.94], [1.75, 1.06, 3.98], [6.89, 1.0, 4.49], [8.56, 4.7, 4.17], [3.49, 1.88, 6.17], [6.08, 0.83, 6.99], [8.24, 9.45, 2.86], [0.99, 2.02, 1.74], [3.16, 4.59, 3.15], [5.58, 3.3, 7.31], [3.71, 10.43, 8.15], [6.01, 3.43, 4.37], [4.69, 5.58, 5.85], [8.74, 0.9, 0.73], [10.32, 2.98, 0.12], [7.59, 3.78, 10.15], [9.69, 1.92, 3.71], [3.23, 6.56, 1.15], [1.53, 10.33, 6.68], [9.08, 0.05, 6.65], [2.22, 7.16, 4.33], [8.59, 9.46, 8.95], [0.17, 10.29, 1.63], [3.6, 1.74, 2.29], [10.17, 3.93, 8.46], [8.53, 3.58, 1.93], [8.38, 2.77, 6.32], [4.26, 8.23, 6.18], [5.57, 4.32, 1.82], [6.38, 8.91, 7.87], [3.63, 8.71, 9.91], [5.94, 7.53, 0.7], [4.96, 4.57, 9.73], [10.47, 9.57, 4.42], [0.71, 9.08, 9.66], [2.83, 9.21, 2.23], [7.19, 7.78, 4.61], [4.05, 10.34, 4.52], [6.95, 6.19, 9.15], [0.5, 4.66, 2.63], [0.22, 2.21, 6.49], [9.31, 8.49, 0.6], [6.4, 1.81, 1.77]], "Sn": [[10.09, 8.67, 2.59], [1.41, 2.35, 10.27], [5.58, 5.26, 7.84], [7.14, 1.9, 10.62], [4.55, 1.61, 8.08], [9.54, 1.95, 7.84], [1.91, 6.13, 2.69], [9.9, 3.45, 5.07], [2.0, 3.02, 3.15], [7.93, 7.62, 8.23], [9.84, 10.25, 10.4], [10.72, 7.26, 10.53], [2.03, 0.27, 2.07], [2.01, 3.09, 6.7], [0.35, 5.8, 7.73], [4.19, 8.35, 1.05], [8.64, 6.48, 5.2], [6.78, 7.99, 2.58], [0.05, 9.12, 6.36]], "Zn": [[4.41, 3.0, 0.81], [3.57, 8.54, 4.1], [2.89, 6.63, 6.2], [4.9, 5.01, 3.84]]}}, "density": {"method": "The volume that VASP's r²SCAN+rVV10 gave after the learned potential's quench.", "known_error": "It was 4% from the measured density (root mean square) in 45 oxide glasses and dense films.", "g_per_cm3": 6.31}, "thermal_conductivity": {"method": "Calculated by the harmonic theory of Allen and Feldman, in r²SCAN+rVV10 without spin, by our plane-wave PAW DFT code. That relaxed the cell's atoms again at its volume, to 0.003 eV/Å, and found its force constants by perturbation theory, at 500 eV and Γ. They were interpolated to 4×4×4 wavevectors, with the long-ranged forces of the Born charges. A mode's diffusivity sums its couplings to the others by the heat flux, and we gave that sum's delta function a Gaussian's standard deviation of 1.1 meV, which is four spacings of the lower half of the modes. The modes have Bose–Einstein statistics, and the structure is frozen at every temperature. Anharmonicity, the long free paths of sound waves, any electrons' heat and a film's interfaces are left out.", "known_error": "It usually reads low, and it failed its check on films. For about 55 bulk oxide glasses at room temperature, it gave a median 0.8 of the measured value, and 0.65 to 1.1 for eight in ten. About a quarter of those were measured as diffusivities, which we multiplied by our own heat capacities. For 19 oxide and nitride films the median was 0.8 too, but that range was 0.5 to 1.6, and it predicted the changes between one laboratory's films no better than assuming none. In–Zn and In–Ga–Zn oxides read 0.45 to 0.75, and no oxide of Hf or Zr could be checked. Other temperatures are nearly unchecked, and the cold values can be much lower still, as Si₃N₄'s was at 100 K.", "at_300_k_w_per_m_k": 0.863, "along_x_y_and_z_at_300_k_w_per_m_k": [0.825, 0.869, 0.894], "by_temperature_w_per_m_k": {"100 K": 0.461, "150 K": 0.62, "200 K": 0.731, "250 K": 0.808, "300 K": 0.863, "400 K": 0.929, "500 K": 0.966, "600 K": 0.988}}, "dielectric_response": {"method": "Perturbation theory in r²SCAN+rVV10 by our DFT code, on a shifted 2×2×2 mesh, with the ions' part from the harmonic modes at Γ. One soft mode can dominate that part in a cell.", "known_error": "These weren't themselves checked against measurements. In 356 oxide cells both constants were a median 2% above those of a method in VASP, whose static constant erred by about 25% against measured oxides. That one was 1.6 to 1.8 times too high for five of nine films with much La or Zr, and only 0.4 to 0.6 of the four highest measured constants, those of Nb₂O₅, SrTa₂O₆, LaLuO₃ and a bismuth borate.", "electronic_dielectric_constant": 4.21, "static_dielectric_constant": 13.1, "mean_born_charges_e": {"Ga": 3.07, "In": 3.34, "O": -2.06, "Sn": 4.04, "Zn": 2.29}}, "run_times": ["r²SCAN+rVV10 relaxation, perturbation theory with a field and Allen–Feldman sums in our DFT code (100 atoms): 721 s on 16 vCPUs (AMD EPYC)."]}